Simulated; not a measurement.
{"material": "AlN with Zn on 16.7% of the cation sites and Ti on 16.7% of the cation sites, as a (0001) film at +2% biaxial strain", "wanted": "its permittivity, stiffness and piezoelectric constants", "series": ["AlN with 8 X on cation sites and 8 Ti on cation sites, in a cell of 48 formula units, as a film at +2% strain: the element X changes", "AlN with n Zn on cation sites and n Ti on cation sites, in a cell of 48 formula units, as a film at +2% strain: the number n changes", "AlN with 8 Zn on cation sites and 8 Ti on cation sites, in a cell of 48 formula units, as a film: the strain changes", "AlN with 8 Zn on cation sites and 8 X on cation sites, in a cell of 48 formula units, as a film at +2% strain: the element X changes"], "method": "Plane-wave PAW DFT in our DFT code, at 0 K, in a neutral periodic cell of 48 formula units, Al32Zn8Ti8N48, with a smooth cutoff centred at 570 eV (510 in HSE06). Structures were searched with the learned potential PET-MAD, and relaxed on the forces of r²SCAN+rVV10. The cations are in one fixed quasi-random arrangement. The film is a bulk cell with no surfaces, whose plane is held at this strain from the same composition's stress-free wurtzite phase (positive is tensile). Its height is free. Values in r²SCAN, PBEsol and LDA are each relaxed again in that functional, on its own lattice. Gaps are between the last filled and the first empty level on four k-points that include Γ, after a search for lower electronic states, and HSE06's are on the r²SCAN+rVV10 structures. Optical permittivities and Born charges are by perturbation theory, on k-points that our DFT code refines. The ions' harmonic response, the stiffness and the Berry phases are by finite differences on the k-point (¼, ¼, ¼).", "definitions": "Permittivities are relative and at fixed strain, stiffnesses are at fixed field, and piezoelectric constants are the proper ones. All are those of one domain, with no part from moving walls, hopping defects or a change of phase. Axis 3 is c, from a cation to the anion that it bonds along c, and the tensors are averaged about it. d33f = e33/C33 and e31f = e31 − e33·C13/C33 are a clamped film's, kt² = e33²/(e33² + ε₀·ε33·C33), and the sound speed is the longitudinal one at open circuit. Stiffnesses are the slopes of the stress in the strained state, and C13 is that of σ3. The effective polar frequency is that at which one vibration with all the Born charges' strength would give the ions' part of the permittivity. The shifts are means along axis 3, for a field or a strain along it, and linearity is tested only there. Coordinations are Hoppe's effective ones.", "known_errors": ["Mean errors of r²SCAN+rVV10 against measurements at room temperature, with marks that were set beforehand: undoped wurtzites' stiffness, 5% on 15 values (mark 10%); undoped wurtzites' piezoelectric constants, 17% on 6 values (mark 20%); undoped wurtzites' static permittivity, 8% on 5 values (mark 15%); AlScN's stiffness, 5% on 14 values (mark 10%) and 8% on 6 changes with doping (mark 50%); AlScN's piezoelectric constants e, 10% on 11 values (mark 20%) and 22% on 2 changes with doping (mark 50%); AlScN's piezoelectric constants d, 13% on 7 values (mark 30%); d33 in wurtzite alloys other than AlScN, 57% on 4 values (mark 30%), which misses; their gain in d33, 37% on 6 changes with doping (mark 50%); AlN alloys' coupling, 36% on 7 values (mark 30%) and 65% on 2 changes with doping (mark 50%), which misses; AlN alloys' sound speed, 6% on 5 values (mark 7%) and 20% on 3 changes with doping (mark 50%); AlN alloys' static permittivity, 19% on 8 values (mark 20%); wurtzites' optical permittivity, 12% on 11 values (mark 10%) and 37% on 5 changes with doping (mark 50%), which misses.", "For AlN and its alloys alone, the sizes were off by these amounts: static permittivity −35 to +15% (9 values); constants e −13 to +24% (14 values); constants d −22 to +28% (9 values); coupling −4 to +94% (7 values); stiffness −16 to +14% (19 values); optical permittivity −6 to −3% (3 values).", "Most alloys' measured values are films' or resonators', and laboratories differ by up to about half, so that error may not all be the method's. Strained films, GaN's piezoelectric constants and hosts other than AlN, GaN and ZnO weren't checked against measurements.", "Against denser k-meshes, in three alloys, the semilocal permittivities, stiffnesses and e33 moved by 0.2% at most, and the shears' e by under 2%.", "In 8 polar cells VASP, along our DFT code's patterns of shifts, differed on average by 12.6% in the ions' part of ε33, 1.2% in e33 and 0.3% in C33.", "In 12 nitride alloys, the standard deviation between two or three quasi-random arrangements was 0 to 8% in e33, 1 to 12% in d33f and 0 to 5% in ε33."], "phases": {"wurtzite": {"static_permittivity_33": {"r²SCAN+rVV10": 13.41, "r²SCAN": 13.42, "PBEsol": 14.62, "LDA": 14.35}, "static_permittivity_11": {"r²SCAN+rVV10": 10.32, "r²SCAN": 10.4, "PBEsol": 11.01, "LDA": 10.73}, "optical_permittivity_33": {"r²SCAN+rVV10": 5.65, "r²SCAN": 5.62, "PBEsol": 6.26, "LDA": 6.19}, "optical_permittivity_11": {"r²SCAN+rVV10": 5.33, "r²SCAN": 5.31, "PBEsol": 5.84, "LDA": 5.78}, "e33_C_per_m2": {"r²SCAN+rVV10": 2.23, "r²SCAN": 2.13, "PBEsol": 2.38, "LDA": 2.54}, "e31_C_per_m2": {"r²SCAN+rVV10": -0.41, "r²SCAN": -0.36, "PBEsol": -0.45, "LDA": -0.5}, "e15_C_per_m2": {"r²SCAN+rVV10": -0.12, "r²SCAN": -0.1, "PBEsol": -0.15, "LDA": -0.16}, "d33f_pm_per_V": {"r²SCAN+rVV10": 9.33, "r²SCAN": 8.8, "PBEsol": 11.03, "LDA": 11.45}, "e31f_C_per_m2": {"r²SCAN+rVV10": -1.5, "r²SCAN": -1.37, "PBEsol": -1.74, "LDA": -1.93}, "thickness_coupling_kt2_percent": {"r²SCAN+rVV10": 14.9, "r²SCAN": 13.6, "PBEsol": 16.9, "LDA": 18.6}, "C33_GPa": {"r²SCAN+rVV10": 239, "r²SCAN": 242, "PBEsol": 216, "LDA": 222}, "C11_GPa": {"r²SCAN+rVV10": 315, "r²SCAN": 313, "PBEsol": 297, "LDA": 313}, "C12_GPa": {"r²SCAN+rVV10": 123, "r²SCAN": 119, "PBEsol": 121, "LDA": 130}, "C13_GPa": {"r²SCAN+rVV10": 117, "r²SCAN": 114, "PBEsol": 116, "LDA": 125}, "C44_GPa": {"r²SCAN+rVV10": 105, "r²SCAN": 105, "PBEsol": 96, "LDA": 100}, "sound_speed_along_c_km_per_s": {"r²SCAN+rVV10": 8.61, "r²SCAN": 8.62, "PBEsol": 8.28, "LDA": 8.37}, "gap_eV": {"r²SCAN+rVV10": 1.61, "r²SCAN": 1.63, "PBEsol": 1.38, "LDA": 1.34, "HSE06": 2.55}, "lattice_constants_A": {"r²SCAN+rVV10": [3.227, 4.94], "r²SCAN": [3.231, 4.953], "PBEsol": [3.232, 4.934], "LDA": [3.205, 4.887]}, "what_explains_them_in_r²SCAN+rVV10": {"c_over_a": 1.531, "mean_u": 0.3911, "least_and_most_buckling_of_a_column_A": [0.4, 0.62], "volume_per_cation_site_A3": 22.28, "density_g_per_cm3": 3.792, "by_element": {"Al": {"coordination": 3.9, "bond_A": 1.906, "bader_charge_e": 2.5, "born_charge_11_33_e": [2.68, 2.84], "shift_against_N_pm_per_MV_per_cm": 0.28, "shift_against_N_pm_per_percent_of_strain": 1.17}, "Zn": {"coordination": 3.9, "bond_A": 2.043, "bader_charge_e": 1.11, "born_charge_11_33_e": [1.89, 2.04], "shift_against_N_pm_per_MV_per_cm": 0.37, "shift_against_N_pm_per_percent_of_strain": 1.27}, "Ti": {"coordination": 3.9, "bond_A": 1.934, "bader_charge_e": 2.05, "born_charge_11_33_e": [3.49, 3.94], "shift_against_N_pm_per_MV_per_cm": 0.4, "shift_against_N_pm_per_percent_of_strain": 2.0}, "N": {"coordination": 3.9, "bond_A": 1.927, "bader_charge_e": -2.19, "born_charge_11_33_e": [-2.68, -2.89]}}, "mean_stress_in_the_plane_GPa": 7.1, "effective_polar_frequency_11_33_per_cm": [584, 502], "ions'_part_of_the_permittivity_33": {"linear": 7.76, "between fields of ±1 MV/cm": 7.75}, "with_the_ions_clamped": {"e33_C_per_m2": -0.59, "C33_GPa": 388}, "ions'_part_of_e33_C_per_m2": {"linear": 2.82, "between strains of ±0.5%": 2.82}}}}, "changes": {"from": "AlN with Zn on 16.7% of the cation sites and Ti on 16.7% of the cation sites, as a (0001) film at 0% biaxial strain", "the wurtzite phase's static permittivity along c": {"r²SCAN+rVV10": 1.11, "r²SCAN": 1.07, "PBEsol": 1.34, "LDA": 1.37, "methods_agree_on_the_sign": "yes"}, "the wurtzite phase's e33, in C/m²": {"r²SCAN+rVV10": 0.62, "r²SCAN": 0.6, "PBEsol": 0.68, "LDA": 0.72, "methods_agree_on_the_sign": "yes"}, "the wurtzite phase's d33 with its plane clamped, in pm/V": {"r²SCAN+rVV10": 3.91, "r²SCAN": 3.66, "PBEsol": 4.82, "LDA": 5.09, "methods_agree_on_the_sign": "yes"}, "the wurtzite phase's thickness coupling kt², in %": {"r²SCAN+rVV10": 7.5, "r²SCAN": 6.9, "PBEsol": 8.6, "LDA": 9.5, "methods_agree_on_the_sign": "yes"}, "the wurtzite phase's C33, in GPa": {"r²SCAN+rVV10": -58, "r²SCAN": -56, "PBEsol": -58, "LDA": -64, "methods_agree_on_the_sign": "yes"}}, "r²SCAN+rVV10_structure_of_the_wurtzite_phase": {"cell_A": [[9.681, 0.0, 0.0], [0.0, 11.178, 0.0], [0.0, 0.0, 9.881]], "fractional_positions": {"Al": "0.9958 0.0026 0.0004; 0.1653 0.2457 0.0023; 0.0031 0.1634 0.2521; 0.9953 0.0027 0.5039; 0.1663 0.2470 0.5052; 0.9996 0.1677 0.7507; 0.1645 0.4124 0.7466; 0.9960 0.6703 0.2544; 0.1650 0.9247 0.2514; 0.9984 0.4986 0.5080; 0.9924 0.6678 0.7456; 0.1649 0.9234 0.7495; 0.3307 0.1646 0.2516; 0.5014 0.4095 0.2505; 0.5011 0.2461 0.5057; 0.3340 0.4982 0.0021; 0.5038 0.7513 0.9937; 0.5016 0.9252 0.2553; 0.5068 0.7558 0.5032; 0.5009 0.9160 0.7514; 0.8340 0.2447 0.9973; 0.6653 0.1624 0.2527; 0.6674 0.9998 0.5009; 0.8332 0.2448 0.5030; 0.6674 0.1639 0.7483; 0.8307 0.4140 0.7483; 0.6630 0.4991 0.9953; 0.8323 0.9234 0.2545; 0.6680 0.4991 0.5044; 0.8315 0.7548 0.5018; 0.6687 0.6671 0.7523; 0.8330 0.9200 0.7519", "Zn": "0.1673 0.4084 0.2533; 0.3405 0.9977 0.0006; 0.3406 0.0053 0.5039; 0.3340 0.1614 0.7478; 0.5043 0.4130 0.7472; 0.3379 0.6710 0.7482; 0.6671 0.9963 0.0003; 0.8252 0.7585 0.9978", "Ti": "0.0004 0.4990 0.9921; 0.1636 0.7544 0.9941; 0.1643 0.7545 0.5010; 0.4987 0.2489 0.9922; 0.3356 0.6678 0.2363; 0.3326 0.4966 0.4998; 0.8355 0.4127 0.2466; 0.6708 0.6685 0.2447", "N": "0.9984 0.0009 0.1947; 0.1637 0.2399 0.1920; 0.9986 0.1666 0.4438; 0.1609 0.4179 0.4565; 0.9992 0.0040 0.6937; 0.1543 0.2537 0.6937; 0.9996 0.1684 0.9445; 0.1698 0.4155 0.9447; 0.9921 0.5090 0.1888; 0.1590 0.7530 0.1965; 0.9957 0.6629 0.4471; 0.1491 0.9117 0.4418; 0.9969 0.5001 0.7009; 0.1522 0.7558 0.6925; 0.0043 0.6613 0.9389; 0.1548 0.9146 0.9434; 0.3326 0.9984 0.2099; 0.5022 0.2476 0.1952; 0.3328 0.1815 0.4412; 0.5071 0.4152 0.4429; 0.3324 0.9858 0.7021; 0.5109 0.2439 0.6917; 0.3314 0.1749 0.9560; 0.4975 0.4207 0.9578; 0.3443 0.5018 0.1981; 0.5039 0.7546 0.1940; 0.3390 0.6707 0.4369; 0.5134 0.9113 0.4422; 0.3226 0.4973 0.6866; 0.5126 0.7509 0.6903; 0.3329 0.6658 0.9674; 0.5024 0.9052 0.9390; 0.6680 0.0014 0.2071; 0.8343 0.2469 0.1936; 0.6689 0.1674 0.4440; 0.8354 0.4153 0.4421; 0.6688 0.0002 0.6925; 0.8340 0.2506 0.6944; 0.6706 0.1751 0.9405; 0.8301 0.4140 0.9470; 0.6672 0.4952 0.1942; 0.8347 0.7543 0.2095; 0.6689 0.6642 0.4397; 0.8347 0.9178 0.4472; 0.6801 0.5062 0.6917; 0.8321 0.7516 0.6933; 0.6587 0.6588 0.9463; 0.8440 0.9226 0.9383"}}, "run_times": ["one phase's search with PET-MAD, and its r²SCAN+rVV10 relaxations in our DFT code, 2 runs (96 atoms): 131 to 194 s each on 8 vCPUs (AMD EPYC).", "one phase's r²SCAN+rVV10 relaxations in our DFT code as a clamped film, with starts and steps from PET-MAD (96 atoms): 135 s on 8 vCPUs (Intel Xeon).", "r²SCAN+rVV10 relaxations and responses to fields and strains, for 1 phase, in our DFT code (96 atoms): 1,495 s on 16 vCPUs (Intel Xeon 6975P-C).", "the phases relaxed again in r²SCAN, in our DFT code, with steps from PET-MAD (96 atoms): 112 s on 8 vCPUs (Intel Xeon).", "r²SCAN relaxations and responses to fields and strains, for 1 phase, in our DFT code (96 atoms): 725 s on 16 vCPUs (AMD EPYC).", "the phases relaxed again in PBEsol, in our DFT code, with steps from PET-MAD (96 atoms): 60 s on 8 vCPUs (Intel Xeon).", "PBEsol relaxations and responses to fields and strains, for 1 phase, in our DFT code (96 atoms): 444 s on 16 vCPUs (Intel Xeon 6975P-C).", "the phases relaxed again in LDA, in our DFT code, with steps from PET-MAD (96 atoms): 87 s on 8 vCPUs (Intel Xeon).", "LDA relaxations and responses to fields and strains, for 1 phase, in our DFT code (96 atoms): 526 s on 16 vCPUs (Intel Xeon).", "HSE06 single points in our DFT code, with a search for lower electronic states (96 atoms): 525 s on 16 vCPUs (Intel Xeon)."]}